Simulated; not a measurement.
{"what": "Decomposition of SiH3OCH3 in the gas", "formula": "SiCH6O", "about": "The first step by which one uncharged molecule falls into two, in the gas, which competes with atomic layer deposition. Routes of several steps, chains of radicals, reactions between molecules and those on surfaces weren't searched, and any of them can be far faster. The molecule is a precursor, a co-reactant or a possible by-product of a cycle that deposits a conductor, and may never have been made. Formulas show which atoms are joined, and no multiple bonds.", "method": {"program": "The DFT code, in Gaussian basis sets, with all electrons and scalar relativity (X2C), but for the values that are marked as in plane waves.", "search": "The learned potential OrbMol-v2 searched each species' shapes, conformers and spins. It also ranked the breaking of every bond outside a ring, and the usual eliminations, in which an atom or group moves through a ring of up to six to another that then leaves. It sought the saddles of up to six with low products. DFT followed the loss of each ligand from a metal, and what the potential found likeliest of the rest. Retro-ene steps, those that break two bonds of a ring, and most within one alkyl group weren't searched.", "structures": "The lowest few forms of each low spin, and the saddles, were relaxed in PBE0-D3(BJ), which also gave the harmonic vibrations. That used x2c-TZVPPall on C and H, and the energies' basis on other atoms.", "energies": "Single points on those structures, each with a search for lower electronic states, in x2c-TZVPPall (quadruple zeta from K on) with added diffuse functions, and with no counterpoise correction. Open shells are unrestricted, and so is a singlet where that lowers it. Each species has the spin that is lowest in ωB97M-V, which is the main method, and a saddle has the molecule's. ωB97M(2) is a double hybrid, which can fail badly for a partly filled d shell.", "CCSD(T)": "On restricted Hartree–Fock orbitals, in x2c-TZVPPall, plus MP2's change on going to x2c-QZVPPall with added diffuse functions. Hf to Hg instead have cc-pwCVTZ-PP and cc-pwCVQZ-PP, with core potentials. The valence is correlated, with any shells just under it. It isn't extrapolated to a complete basis.", "plane_waves": "Four functionals that are used on metals' surfaces are shown for comparison, and enter no rate. They are PAW single points on the same structures and spins, with 10 Å or more between periodic images, and cutoffs centred on 510 or 570 eV. RPBE has no dispersion, and optB88-vdW is close kin to rev-vdW-DF2, so their agreement shows little.", "thermal_terms": "An ideal gas of rigid rotors with unscaled harmonic vibrations, in one conformer. The entropy of modes under about 100 cm⁻¹ is damped by Grimme's formula. All the methods share these terms, and the spin–orbit shift.", "charges_and_bond_orders": "Intrinsic charges come from the DFT code's own form of intrinsic atomic orbitals, and bond orders are Wiberg–Mayer indices in similar orbitals.", "rates": "A channel with a saddle has transition-state theory's rate, with no tunnelling. One without is a rough ceiling, as no path was calculated: the equilibrium constant, times the rate at which its products would rejoin at every collision of hard spheres 5 Å across. That ceiling and kT/h cap every channel. A barrier to rejoining, a change of spin or the need to line up can make the real rate lower by powers of ten. Each is then slowed to 100 Pa of N2 by Lindemann and Hinshelwood's formula, with strong collisions and harmonic states. They're forward rates alone, and an error of 10 kJ/mol changes one 8-fold at 300 °C. The shared entropies' error can be tenfold too, and isn't in the spread."}, "check_against_measurements": "A check on 9 measured activation energies (of β-hydride elimination from alkyls of B, Al and Ga, and of the decay of SiH4, Si2H6 and GeH4) missed its marks, as only 5 gave a saddle in PBE0. With ωB97M-V added for such saddles, 9 of the same cases give one, and ωB97M-V is off by a mean of 10 kJ/mol (6.3%), and most on Si2H6, whose saddle lies under its products. Its changes between like molecules are 83% off, and too few are clear for a verdict. On 36 measured main-group bond enthalpies (nearly all to H, halogens or alkyls, and none of them to Ga or In), ωB97M-V is off by a mean of 10 kJ/mol (3.1%), and passes the marks that were set beforehand. Those had too few cases like this molecule's fastest channel to check it. Against 5 measured rates of silanes' and aluminium alkyls' eliminations at high pressure, the rates were off by a mean factor of 18.1 in ωB97M-V, 19.8 in PBE0-D3(BJ) and 86.0 in r²SCAN-D4. As free-energy barriers, in ωB97M-V, 8 differences between them of over 0.2 eV (0.68 on average) were 29% off, and 100% had the right sign. So ωB97M-V missed our pass mark (tenfold, with differences under 50% off and 85% right in sign). No transition metal's rate was checked, nor the slowing at low pressure.", "searched": {"starts_of_the_molecule": 16, "channels_ranked_by_the_learned_potential": 7, "saddles_sought": 3, "saddles_that_it_found": 3}, "channels": [{"reaction": "SiH3OCH3 → SiHOCH3 + H2", "how": "H and H join and leave the same Si", "products_less_the_molecule": {"enthalpy_at_298_K_kJ_per_mol": {"ωB97M-V": 173.5, "PBE0-D3(BJ)": 187.8, "r²SCAN-D4": 191.3, "ωB97M(2)": 178.2, "CCSD(T)": 178.6}, "agreement": "They agree on its sign, and span 18 kJ/mol, or 10% of ωB97M-V's.", "the_same_in_plane_waves": {"rev-vdW-DF2": 160.9, "r²SCAN+rVV10": 191.9, "optB88-vdW": 161.7, "RPBE": 155.9}, "PBE0-D3(BJ)_entropy_at_298_K_and_1_bar_J_per_mol_K": 113}, "saddle": {"notes": "It's the lowest of 16 tries with the learned potential, refined in PBE0-D3(BJ). It was followed downhill to both sides in PBE0-D3(BJ).", "over_the_molecule": {"enthalpy_at_298_K_kJ_per_mol": {"ωB97M-V": 264.1, "PBE0-D3(BJ)": 251.6, "r²SCAN-D4": 246.7, "ωB97M(2)": 274.4, "CCSD(T)": 267.1}, "agreement": "They agree on its sign, and span 28 kJ/mol, or 10% of ωB97M-V's.", "the_same_in_plane_waves": {"rev-vdW-DF2": 231.9, "r²SCAN+rVV10": 246.6, "optB88-vdW": 239.0, "RPBE": 232.7}, "PBE0-D3(BJ)_entropy_at_298_K_and_1_bar_J_per_mol_K": 4}, "in_PBE0-D3(BJ)": {"imaginary_wavenumber_cm⁻¹": 1217, "breaking": [{"bond": "Si–H", "length_Å": 1.688, "PBE0_order": 0.76}, {"bond": "Si–H", "length_Å": 1.514, "PBE0_order": 0.72}], "forming": [{"bond": "H–H", "length_Å": 1.207, "PBE0_order": 0.2}], "atoms_Å": "C 0.000 0.000 0.000; H -0.291 -0.036 -1.051; H 0.873 -0.642 0.153; H 0.276 1.028 0.255; O -1.087 -0.451 0.778; Si -1.158 -0.337 2.417; H -0.481 0.885 2.931; H 0.382 -0.895 2.825; H -0.588 -1.547 3.126"}}, "forward_rate_at_300_°C": {"log10_per_s_in_100_Pa_of_N2": {"ωB97M-V": -10.8, "PBE0-D3(BJ)": -9.6, "r²SCAN-D4": -9.2, "ωB97M(2)": -11.7, "CCSD(T)": -11.0}, "in_ωB97M-V": {"at_high_pressure": {"log10_per_s": -10.8, "Arrhenius_energy_kJ_per_mol": 269, "log10_of_the_prefactor_per_s": 13.8}, "log10_of_the_share_of_10_Pa_of_this_reactant_that_this_step_alone_would_split_at_equilibrium": -2.8}}}, {"reaction": "SiH3OCH3 → SiH3O + CH3", "how": "a covalent bond breaks", "products_less_the_molecule": {"enthalpy_at_298_K_kJ_per_mol": {"ωB97M-V": 388.3, "PBE0-D3(BJ)": 377.0, "r²SCAN-D4": 354.7, "ωB97M(2)": 394.2, "CCSD(T)": 389.9}, "agreement": "They agree on its sign, and span 39 kJ/mol, or 10% of ωB97M-V's.", "the_same_in_plane_waves": {"rev-vdW-DF2": 381.4, "r²SCAN+rVV10": 357.6, "optB88-vdW": 372.9, "RPBE": 343.2}, "spin–orbit_shift_within_those_kJ_per_mol (only degenerate radicals' and atoms' first-order lowering)": -0.7, "PBE0-D3(BJ)_entropy_at_298_K_and_1_bar_J_per_mol_K": 150}, "ceiling_on_the_forward_rate_at_300_°C": {"log10_per_s_in_100_Pa_of_N2": {"ωB97M-V": -17.4, "PBE0-D3(BJ)": -16.3, "r²SCAN-D4": -14.3, "ωB97M(2)": -17.9, "CCSD(T)": -17.5}, "in_ωB97M-V": {"at_high_pressure": {"log10_per_s": -17.3, "Arrhenius_energy_kJ_per_mol": 390, "log10_of_the_prefactor_per_s": 18.2}, "log10_of_the_share_of_10_Pa_of_this_reactant_that_this_step_alone_would_split_at_equilibrium": -11.7}}}, {"reaction": "SiH3OCH3 → SiH2OCH3 + H", "how": "a covalent bond breaks", "products_less_the_molecule": {"enthalpy_at_298_K_kJ_per_mol": {"ωB97M-V": 388.9, "PBE0-D3(BJ)": 366.0, "r²SCAN-D4": 367.1, "ωB97M(2)": 388.6, "CCSD(T)": 387.9}, "agreement": "They agree on its sign, and span 23 kJ/mol, or 6% of ωB97M-V's.", "the_same_in_plane_waves": {"rev-vdW-DF2": 373.7, "r²SCAN+rVV10": 367.0, "optB88-vdW": 373.8, "RPBE": 352.1}, "PBE0-D3(BJ)_entropy_at_298_K_and_1_bar_J_per_mol_K": 123}, "ceiling_on_the_forward_rate_at_300_°C": {"log10_per_s_in_100_Pa_of_N2": {"ωB97M-V": -18.4, "PBE0-D3(BJ)": -16.3, "r²SCAN-D4": -16.4, "ωB97M(2)": -18.3, "CCSD(T)": -18.3}, "in_ωB97M-V": {"at_high_pressure": {"log10_per_s": -18.4, "Arrhenius_energy_kJ_per_mol": 390, "log10_of_the_prefactor_per_s": 17.2}, "log10_of_the_share_of_10_Pa_of_this_reactant_that_this_step_alone_would_split_at_equilibrium": -12.5}}}], "these_channels_together": {"conditions": "10 Pa of the vapour in 100 Pa of N2. In ωB97M-V at 300 °C the fastest is SiH3OCH3 → SiHOCH3 + H2, which has the rate of its saddle. It's for single molecules, with no oligomer counted.", "fastest_of_them_at_300_°C": "the same in every method", "log10_of_the_forward_rate_per_s": {"100 °C": {"ωB97M-V": -23.9, "PBE0-D3(BJ)": -22.1, "r²SCAN-D4": -21.4, "ωB97M(2)": -25.3, "CCSD(T)": -24.3}, "200 °C": {"ωB97M-V": -15.9, "PBE0-D3(BJ)": -14.6, "r²SCAN-D4": -14.0, "ωB97M(2)": -17.1, "CCSD(T)": -16.3}, "300 °C": {"ωB97M-V": -10.8, "PBE0-D3(BJ)": -9.6, "r²SCAN-D4": -9.2, "ωB97M(2)": -11.7, "CCSD(T)": -11.0}, "400 °C": {"ωB97M-V": -7.1, "PBE0-D3(BJ)": -6.1, "r²SCAN-D4": -5.8, "ωB97M(2)": -7.9, "CCSD(T)": -7.4}}, "spread_across_methods_in_powers_of_ten": {"100 °C": 3.9, "200 °C": 3.1, "300 °C": 2.5, "400 °C": 2.1}, "°C_at_which_the_forward_rate_reaches_0.01_per_s": {"ωB97M-V": 615, "PBE0-D3(BJ)": 575, "r²SCAN-D4": 560, "ωB97M(2)": 650, "CCSD(T)": 625}, "°C_at_which_SiH3OCH3 → SiHOCH3 + H2_alone_would_split_1%_of_10_Pa_of_its_reactant_at_equilibrium": {"ωB97M-V": 365, "PBE0-D3(BJ)": 420, "r²SCAN-D4": 430, "ωB97M(2)": 385, "CCSD(T)": 385}}, "species": [{"species": "SiH3OCH3", "spin_in_ωB97M-V": "singlet", "in_PBE0-D3(BJ)": {"bond_lengths_Å": {"C–H": [1.09], "C–O": [1.41], "Si–O": [1.64], "Si–H": [1.48, 1.49]}, "dipole_moment_D": 1.08, "highest_filled_level_eV": -8.21, "orbital_gap_eV": 8.01, "zero_point_energy_kJ_per_mol": 175.9, "entropy_at_298_K_J_per_mol_K": 297, "atoms_Å": "C 0.000 0.000 0.000; H -0.422 -0.220 -0.981; H 1.031 -0.370 0.025; H 0.016 1.087 0.136; O -0.798 -0.630 0.975; Si -0.459 -0.518 2.578; H -0.480 0.902 3.025; H 0.893 -1.071 2.871; H -1.500 -1.297 3.284"}}, {"species": "SiH2OCH3", "spin_in_ωB97M-V": "doublet", "in_PBE0-D3(BJ)": {"bond_lengths_Å": {"C–H": [1.09], "C–O": [1.41], "Si–O": [1.65], "Si–H": [1.49, 1.5]}, "atoms_Å": "C 0.000 0.000 0.000; H -0.394 0.741 -0.696; H 0.288 0.508 0.926; H -0.790 -0.722 0.226; O 1.102 -0.632 -0.610; Si 2.212 -1.524 0.214; H 3.346 -1.733 -0.725; H 2.651 -0.779 1.437"}}, {"species": "H", "spin_in_ωB97M-V": "doublet"}, {"species": "CH3", "spin_in_ωB97M-V": "doublet", "in_PBE0-D3(BJ)": {"bond_lengths_Å": {"C–H": [1.08]}, "atoms_Å": "C 0.000 0.000 0.000; H 0.208 0.568 0.894; H -0.318 -1.029 0.076; H 0.110 0.460 -0.970"}}, {"species": "SiH3O", "spin_in_ωB97M-V": "doublet", "in_PBE0-D3(BJ)": {"bond_lengths_Å": {"Si–O": [1.66], "Si–H": [1.48, 1.49]}, "atoms_Å": "O 0.000 0.000 0.000; Si 0.537 1.019 -1.191; H 1.936 1.463 -0.969; H 0.459 0.114 -2.376; H -0.352 2.194 -1.374"}}, {"species": "SiHOCH3", "spin_in_ωB97M-V": "singlet", "in_PBE0-D3(BJ)": {"bond_lengths_Å": {"C–H": [1.09], "C–O": [1.41], "Si–O": [1.64], "Si–H": [1.55]}, "atoms_Å": "C 0.000 0.000 0.000; H -0.404 0.942 0.375; H 0.305 0.141 -1.039; H 0.868 -0.290 0.600; O -1.004 -0.990 0.058; Si -1.041 -2.419 0.859; H 0.364 -2.311 1.510"}}, {"species": "H2", "spin_in_ωB97M-V": "singlet", "in_PBE0-D3(BJ)": {"bond_lengths_Å": {"H–H": [0.74]}, "atoms_Å": "H 0.000 0.000 0.000; H -0.017 0.678 -0.309"}}], "relaxed_again_in_plane_waves": {"method": "From the same search, relaxed in rev-vdW-DF2 with the spin held, and with vibrations by finite differences. Its entropy is harmonic, at 1 bar, with softer modes raised to 50 cm⁻¹.", "species": [{"species": "SiH3OCH3", "in_rev-vdW-DF2": {"spin": "singlet", "entropy_at_298_K_J_per_mol_K": 298, "wavenumbers_cm⁻¹_(imaginary_as_negative)": "104 133 220 691 703 750 914 929 951 1084 1142 1169 1435 1449 1452 2135 2137 2199 2904 2957 3015"}}]}, "run_times": ["search over shapes, conformers and spins, with the learned potential OrbMol-v2, 6 runs (2 to 9 atoms): 13 to 28 s each on 4 vCPUs (AMD EPYC).", "rev-vdW-DF2 relaxations and vibrations in plane waves, in the DFT code (9 atoms): 503 s on 8 vCPUs (AMD EPYC).", "single points in four functionals in plane waves, in the DFT code, 9 runs (1 to 9 atoms): 44 to 154 s each on 8 vCPUs (AMD EPYC).", "PBE0-D3(BJ) relaxations and vibrations, in the DFT code, 7 runs (1 to 9 atoms): 3 to 80 s each on 4 vCPUs (AMD EPYC).", "single points in four functionals, with PBE0's charges and bond orders, in the DFT code, 8 runs (1 to 9 atoms): 4 to 55 s each on 4 vCPUs (AMD EPYC).", "survey of the ways to fall apart, with the learned potential OrbMol-v2 (9 atoms): 25 s on 4 vCPUs (AMD EPYC).", "CCSD(T) in a triple-zeta basis, and MP2 in a quadruple-zeta one, in the DFT code, 4 runs (7 to 9 atoms): 11 to 28 s each on 8 vCPUs (AMD EPYC).", "CCSD(T) in a triple-zeta basis, and MP2 in a quadruple-zeta one, in the DFT code, 4 runs (1 to 5 atoms): 2 to 34 s each on 4 vCPUs (AMD EPYC).", "search for a saddle point, with the learned potential OrbMol-v2, 3 runs (9 atoms): 87 to 94 s each on 4 vCPUs (AMD EPYC).", "PBE0-D3(BJ) saddle search and vibrations, in the DFT code (9 atoms): 85 s on 4 vCPUs (AMD EPYC)."]}